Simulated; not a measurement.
{"formula": "Ba2FeO3F", "space_group": "P4/nmm", "property": "surface energy and band edges", "of": {"face": "(1 0 0)", "termination": "Ba2FeO3F, with Ba2FeO3F at 1.99 Å beneath it as cut"}, "method": {"name": "r²SCAN+U (U = 2.5 eV on Fe) on a slab, with HSE06 for the band edges that are marked so", "program": "dft", "known_error": "Magnets with a gap are untested, and on ten faces of other crystals ionisation energies were on average 0.8 eV too low in r²SCAN and 0.4 eV off in HSE06, and up to 1.7 and 1.1 too low. No slab in those tests had a U."}, "notes": ["The slab was started in the crystal's magnetic order, and no other was tried at the face.", "The band edges are the crystal's own, and leave out the face's states in the gap.", "The moments are sizes, for each element's outermost atoms, however deep those lie. Each is within a sphere whose radius is about 0.4 of its atom's shortest bond, so a change in that bond at the face changes the value by that alone.", "The cut breaks 14.3 Ba–O (2.68 to 2.86 Å), 7.1 Ba–F (2.90 Å) and 3.6 Fe–O (2.02 Å) bonds per nm², for the two new faces together.", "With a U, the d or f electrons at a face may have several states, and no other was sought.", "The slab is bare and stoichiometric. A learned potential (PET-OMat) chose its cut and starting positions, from which r²SCAN+U relaxed it, with its middle held. A reconstruction may have been missed.", "The remaining notes are on the crystal's structure and ground state.", "In our tests on oxides, the gap in r²SCAN with a U missed measured ones by 0.5 eV on average, and was about as often too wide as too narrow.", "r²SCAN+U can choose the wrong magnetic order, or give one to a crystal that really has none."], "caution": "Some of these results are doubtful; see the notes after them.", "structure": {"origin_choice": 2, "cell": {"a": 3.977, "c": 14.068}, "sites": [["Ba", "2c", 0.25, 0.25, 0.1044], ["Ba", "2c", 0.25, 0.25, 0.3773], ["Fe", "2c", 0.25, 0.25, 0.7738], ["O", "2c", 0.25, 0.25, 0.9098], ["O", "4f", 0.75, 0.25, 0.25], ["F", "2c", 0.25, 0.25, 0.572]], "relaxed_in": "r²SCAN+U (U = 2.5 eV on Fe)", "starting_structure": "a calculated one from the Open Quantum Materials Database", "slab": {"atoms": 140, "thickness_A": 19.9, "surface_cell": {"a": 7.95, "b": 14.07, "gamma": 90.0}}}, "values": {"surface_energy_J_per_m2": 0.86, "ionisation_energy_eV": 3.92, "electron_affinity_eV": 1.12, "ionisation_energy_hse06_eV": 4.5, "electron_affinity_hse06_eV": 0.69, "gap_at_face_eV": 2.69, "empty_surface_states_below_conduction_bottom_eV": 0.11, "tensile_surface_stress_averaged_over_directions_N_per_m": 1.0, "outer_atoms_move_out_from_slab_middle_A": {"O": {"least": -0.25, "greatest": 0.09}, "Fe": -0.11, "Ba": -0.08, "F": -0.47}, "moment_within_spheres_of_topmost_atoms_μB": {"Fe": 3.68}, "their_moment_within_spheres_in_the_crystal_μB": {"Fe": 3.78}}, "ground_state": {"method": "r²SCAN+U", "program": "dft", "energy_above_hull_meV_per_atom": 0, "magnetic_order": "antiferromagnetic"}, "notes_on_the_results": {"notes": ["The lowest of the face's empty states lies only 1.22 eV under the vacuum level, and so may reach well outside the face."]}, "run_times": {"this_property": ["The learned potential PET-OMat, first guess at the structure, which DFT may not use (28 atoms): 8 s on 4 vCPUs (AMD EPYC).", "The learned potential PET-OMat, screening and relaxations of candidate slabs, 4 runs: from 60 s (at most 96 atoms, 1 face) to 5.8 min (at most 200 atoms, 6 faces) on 16 vCPUs, summing to 9.8 min.", "r²SCAN+U relaxation in a fixed cell, 6 runs (spin-polarised, cell with vacuum): from 8 s (28 atoms, 9 k-points, 4 steps) to 4.4 min (140 atoms, 6 k-points, 5 steps) on 16 vCPUs, summing to 8.7 min.", "r²SCAN+U single point, 10 runs (spin-polarised): from 17 s (84 atoms, 2 k-points, cell with vacuum) to 3.8 min (140 atoms, 6 k-points, cell with vacuum) on 16 vCPUs, summing to 12 min.", "r²SCAN+U single point, 2 runs (28 atoms, spin-polarised): 31 s (9 k-points, cell with vacuum) and 66 s (32 k-points) on 4 vCPUs (Intel Xeon).", "r²SCAN+U single point with band energies, 3 runs (spin-polarised, cell with vacuum): from 91 s (56 atoms, 16 k-points, bands at 28 k-points) to 8.6 min (140 atoms, 6 k-points, bands at 17 k-points) on 16 vCPUs (Intel Xeon), summing to 18 min.", "r²SCAN+U single point with band energies (28 atoms, 16 k-points, bands at 1 k-point, spin-polarised): 41 s on 4 vCPUs (Intel Xeon).", "HSE06 single point with band energies (28 atoms, 16 k-points, bands at 5 k-points, spin-polarised): 35 s on 16 vCPUs (AMD EPYC).", "HSE06 single point, 3 runs (spin-polarised, cell with vacuum): from 57 s (28 atoms, 9 k-points) to 8.0 min (84 atoms, 2 k-points) on 16 vCPUs, summing to 14 min.", "Together these used 17 vCPU-hours.", "These runs were for 3 cuts of its faces together."]}}